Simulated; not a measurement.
{"formula": "CaRu2GeC", "space_group": "Cmcm", "property": "surface energy and work function", "of": {"face": "(1 0 0)", "termination": "CaRu2GeC, with CaRu2GeC at 1.97 Å beneath it as cut"}, "method": {"name": "r²SCAN on a slab", "program": "dft", "known_error": "In our r²SCAN tests, work functions were 0.2 eV too low on average and up to 0.7 (37 faces of 16 crystals), and five elements' mean surface energies within 21% of measurement; compounds' are untested."}, "notes": ["The surface stress is rough: in our test on one face of a metal, it went from 0.8 to 1.9 N/m with the mesh and the thickness.", "The slab is bare and stoichiometric. A learned potential (PET-OMat) chose its cut and starting positions, from which r²SCAN relaxed it. A reconstruction may have been missed, and no other thickness was tried."], "values": {"surface_energy_J_per_m2": 1.66, "work_function_eV": 3.98, "tensile_surface_stress_averaged_over_directions_N_per_m": 1.0, "outer_atoms_move_out_from_slab_middle_A": {"Ca": -0.22, "Ru": -0.07, "Ge": 0.03, "C": -0.04}}, "structure": {"cell": {"a": 3.931, "b": 10.971, "c": 7.295}, "sites": [["Ca", "4c", 0, 0.4556, 0.25], ["Ru", "8f", 0, 0.1629, 0.0556], ["Ge", "4c", 0, 0.731, 0.25], ["C", "4a", 0, 0, 0]], "relaxed_in": "r²SCAN", "starting_structure": "a calculated one, made by putting other elements into a structure from the Materials Project or the Crystallography Open Database and relaxing it with the learned potential PET-OMat", "slab": {"atoms": 60, "thickness_A": 11.8, "surface_cell": {"a": 7.29, "b": 10.97, "gamma": 90.0}}}, "ground_state": {"method": "r²SCAN", "program": "dft", "energy_above_hull_meV_per_atom": 49, "magnetic_order": "none"}, "notes_on_the_results": {"notes": ["The cut breaks 20.0 Ca–Ru (3.24 to 3.32 Å), 10.0 Ca–C (2.73 Å), 10.0 Ru–Ge (2.54 Å), 5.0 Ca–Ge (3.15 Å) and 5.0 Ru–Ru (2.86 Å) bonds per nm², for the two new faces together."]}, "run_times": {"this_property": ["The learned potential PET-OMat, first guess at the structure, which DFT may not use (10 atoms): 12 s on 4 vCPUs (AMD EPYC).", "The learned potential PET-OMat, screening and relaxations of candidate slabs, 3 runs (at most 112 atoms): from 37 s (1 face) to 5.9 min (15 faces) on 16 vCPUs (AMD EPYC), summing to 7.4 min.", "r²SCAN relaxation in a fixed cell, 4 runs (cell with vacuum): from 63 s (20 atoms, 100 k-points, 7 steps) to 2.0 min (40 atoms, 35 k-points, 6 steps) on 16 vCPUs (Intel Xeon), summing to 6.2 min.", "r²SCAN single point, 8 runs: from 20 s (10 atoms, 1,764 k-points) to 2.9 min (10 atoms, 1,500 k-points) on 16 vCPUs, summing to 11 min.", "Together these used 6.6 vCPU-hours.", "These runs were for 4 cuts of its faces together."]}}